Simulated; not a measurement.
{"formula": "TlCeVCl6", "space_group": "P-31c", "property": "Bader charges", "method": {"name": "r²SCAN+U+rVV10 (U = 1 eV on V), with Bader's analysis of the density", "program": "our DFT code", "known_error": "In our tests on over 100 crystals, our DFT code's and VASP's mean charges of an element differed by 0.01 e in the median, and by about 0.3 e at most, in perchlorates, where our DFT code's match a calculation with all the electrons."}, "notes": ["A Bader charge is not an oxidation state: in a salt it's usually smaller, and in an alloy it also counts how the atoms share the space.", "Our own script averages the atoms' charges, and gives any maximum of the density on a bond between two like atoms of a non-metal or metalloid to those atoms.", "The values leave out spin–orbit coupling.", "The remaining notes are on the crystal's structure and ground state.", "r²SCAN leaves the 4f electron of trivalent Ce at the Fermi level, which can make an insulator a metal. A partly filled 4f shell has several states in r²SCAN, and a calculation can end in one that is up to 0.1 eV per atom above the lowest.", "The ground state leaves out spin–orbit coupling, which may narrow its gap.", "Beside the open 4f shell of trivalent Ce, Eu or Yb, the gap in r²SCAN+U+rVV10 usually opens at the 4f levels, and was 4 to 8 times too narrow in our tests on five oxides.", "r²SCAN+U+rVV10 can choose the wrong magnetic order, or give one to a crystal that really has none."], "caution": "Some of these results are doubtful; see the notes after them.", "structure": {"cell": {"a": 6.85, "c": 13.407}, "sites": [["Tl", "2b", 0, 0, 0], ["Ce", "2c", "1/3", "2/3", 0.25], ["V", "2d", "2/3", "1/3", 0.25], ["Cl", "12i", 0.0292, 0.3826, 0.6393]], "relaxed_in": "r²SCAN+U+rVV10 (U = 1 eV on V)", "starting_structure": "a calculated one from the Alexandria database"}, "values": {"mean_charges_e": null}, "ground_state": {"method": "r²SCAN+U+rVV10", "program": "our DFT code", "energy_above_hull_meV_per_atom": 75, "magnetic_order": "antiferromagnetic"}, "notes_on_the_results": {"notes": ["A run for this analysis departs from the ground state's: the energy differs by over 25 meV per atom. So one of the two isn't converged, or they are in different states. For that reason its figures, which follow, don't count as the crystal's values.", "Bader charges, in e, as each element's mean: Tl +0.79, Ce +2.08, V +1.46 and Cl −0.72.", "The atoms' regions have mean volumes, in Å³, of: Tl 32.5, Ce 20.2, V 11.4 and Cl 33.4. They leave out 3% of the cell, where the density is under 0.001 electrons per bohr³."]}, "run_times": {"this_property": ["Our DFT code, r²SCAN+U+rVV10 single point with Bader charges (36 atoms, 48 k-points, spin-polarised): 7.0 min on 16 vCPUs (Intel Xeon)."]}}